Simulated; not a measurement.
{"material": "amorphous Ge₀.₇B₀.₃O₁.₈₅ on Si", "family": "amorphous insulators on silicon, germanium and other cubic channels", "design": {"channel": "Si", "host": "Ge", "guest": "B", "share": 0.3, "nitrogen": 0}, "what": "one periodic stack of amorphous Ge₀.₇B₀.₃O₁.₈₅ and Si(001), with two interfaces", "formula": "B14Ge32O101Si88", "method": "A stack is periodic, with two abrupt interfaces on Si(001), and has no native oxide, interlayer, hydrogen or fixed charge. The insulator has just enough extra anions to take the electrons of the faces' cut bonds. The insulator was melted and quenched between the faces by the learned potential PET-MAD, with every mass set to 25 u, under restraints that keep the channel whole, its back bonds free of anions, the anions apart and the film unpolarised. Then r²SCAN relaxed it for up to about eight steps at one k-point, with the channel's inner planes held, and lined up the two sides by the potentials at their atoms. The insulator's edges are medians over 6 cells of the glass alone, which PET-MAD quenched and r²SCAN relaxed. They are from PBE0 with 1/ε∞ of exact exchange, in one snapshot of PET-MAD's zero-point and 300 K vibrations. The channel's edges are HSE06's at r²SCAN's lattice, with the valence edge raised as spin–orbit coupling raises r²SCAN's. The code is our DFT code, but for the channel's lattice and spin–orbit shift and the glass's ε∞, which are VASP's.", "check_against_measurements": {"summary": "This method failed its check, against internal photoemission from one group on 12 channels and photoemission from seven groups on silicon. Between channels, a change in the insulator's conduction edge over the channel's valence edge was 0.68 eV off (root mean square), where 0.5 was allowed and predicting no change gives 0.70. A change of insulator was 0.69 eV off for electrons, against 0.64, and 0.87 for holes, against 0.92. Without silica, both were about twice as far off as predicting no change. Against internal photoemission, the conduction edges of insulators other than silica lay 0.5 eV too low on silicon, on average, and 0.5 eV too high on germanium. Barriers for holes were 0.7 eV too high on average, and Al₂O₃'s and HfO₂'s on silicon 0.9 to 2.3 eV too high. Nine of the alloy channels weren't compared, SiGe among them. The channel's gap, which the barrier for electrons subtracts, is unchecked, as are the density, the permittivity and the bonds.", "properties": {}}, "caveats": ["The potential feels no long-range field, and it sets where the ions near the interface end up, and so the interface's dipole. Melting eight pairs again in r²SCAN moved their mean barriers by up to 0.7 eV, and the standard errors leave that out.", "A stack has a gap if r²SCAN gives it over 0.3 eV at its one k-point. The others are averaged in, and the mean is unsound if they are the majority.", "By our own rule, a cell is partly crystallised if its cations' strongest Bragg peak is over half a perfect crystal's. Glassy ones have 0.15 to 0.4 of it, and some lie between.", "The hybrid's gaps of these glasses can miss those of real films by about 2 eV either way. Silica's is 9.9 eV against a measured 8.9 (Afanas'ev and Stesmans, 2000)."], "this_stack": {"electron_barrier_ev": null, "hole_barrier_ev": null, "r2scan_gap_at_one_k_point_ev": 0.071}, "mean_of_all_stacks": {"electron_barrier_ev": null, "hole_barrier_ev": null, "percent_with_a_gap": 20.0}, "partly_crystallised": false, "strongest_bragg_peak_of_the_cations": 0.176, "mean_atom_of_the_channel_faces": {"bonds_to_insulator_anions": 2.25, "bonds_to_insulator_cations": 0.0, "bonds_along_the_face": 0.0, "share_with_under_four_bonds": 0.0}, "largest_force_left_ev_angstrom": 0.136, "quench_ps": 14.1, "structure_from_learned_potential": {"lattice_angstrom": [[10.88, 0.0, 0.0], [0.0, 10.88, 0.0], [0.0, 0.0, 32.991]], "sites_fractional": [["Si", 0.9687, 0.9597, 0.4179], ["Si", 0.2918, 0.2649, 0.4126], ["Si", 0.9819, 0.4859, 0.4158], ["Si", 0.2737, 0.7613, 0.4042], ["Si", 0.4758, 0.9747, 0.4094], ["Si", 0.7774, 0.2687, 0.4156], ["Si", 0.4772, 0.4881, 0.4066], ["Si", 0.7574, 0.7569, 0.4332], ["Si", 0.1289, 0.3715, 0.3766], ["Si", 0.3781, 0.1213, 0.3674], ["Si", 0.1157, 0.87, 0.3718], ["Si", 0.3756, 0.622, 0.3633], ["Si", 0.6294, 0.372, 0.3731], ["Si", 0.8755, 0.116, 0.3756], ["Si", 0.6336, 0.8662, 0.3746], ["Si", 0.8677, 0.6299, 0.3748], ["Si", 0.0015, 0.2463, 0.3332], ["Si", 0.2426, 0.9981, 0.3299], ["Si", 0.9947, 0.7447, 0.3304], ["Si", 0.2423, 0.4937, 0.3292], ["Si", 0.5049, 0.2505, 0.3295], ["Si", 0.7484, 0.9983, 0.3318], ["Si", 0.5074, 0.7538, 0.329], ["Si", 0.7509, 0.5015, 0.3314], ["Si", 0.125, 0.125, 0.2886], ["Si", 0.375, 0.375, 0.2886], ["Si", 0.125, 0.625, 0.2886], ["Si", 0.375, 0.875, 0.2886], ["Si", 0.625, 0.125, 0.2886], ["Si", 0.875, 0.375, 0.2886], ["Si", 0.625, 0.625, 0.2886], ["Si", 0.875, 0.875, 0.2886], ["Si", 0.0, 0.0, 0.2473], ["Si", 0.25, 0.25, 0.2473], ["Si", 0.0, 0.5, 0.2473], ["Si", 0.25, 0.75, 0.2473], ["Si", 0.5, 0.0, 0.2473], ["Si", 0.75, 0.25, 0.2473], ["Si", 0.5, 0.5, 0.2473], ["Si", 0.75, 0.75, 0.2473], ["Si", 0.125, 0.375, 0.2061], ["Si", 0.375, 0.125, 0.2061], ["Si", 0.125, 0.875, 0.2061], ["Si", 0.375, 0.625, 0.2061], ["Si", 0.625, 0.375, 0.2061], ["Si", 0.875, 0.125, 0.2061], ["Si", 0.625, 0.875, 0.2061], ["Si", 0.875, 0.625, 0.2061], ["Si", 0.0, 0.25, 0.1649], ["Si", 0.25, 0.0, 0.1649], ["Si", 0.0, 0.75, 0.1649], ["Si", 0.25, 0.5, 0.1649], ["Si", 0.5, 0.25, 0.1649], ["Si", 0.75, 0.0, 0.1649], ["Si", 0.5, 0.75, 0.1649], ["Si", 0.75, 0.5, 0.1649], ["Si", 0.125, 0.125, 0.1237], ["Si", 0.375, 0.375, 0.1237], ["Si", 0.125, 0.625, 0.1237], ["Si", 0.375, 0.875, 0.1237], ["Si", 0.625, 0.125, 0.1237], ["Si", 0.875, 0.375, 0.1237], ["Si", 0.625, 0.625, 0.1237], ["Si", 0.875, 0.875, 0.1237], ["Si", 0.0031, 0.9973, 0.0827], ["Si", 0.2467, 0.2568, 0.0835], ["Si", 0.0007, 0.5001, 0.08], ["Si", 0.2509, 0.7518, 0.0808], ["Si", 0.4969, 0.9984, 0.0838], ["Si", 0.7517, 0.2547, 0.0829], ["Si", 0.499, 0.5015, 0.0824], ["Si", 0.7503, 0.751, 0.083], ["Si", 0.1358, 0.3833, 0.0385], ["Si", 0.368, 0.1252, 0.046], ["Si", 0.1235, 0.8743, 0.0388], ["Si", 0.3872, 0.6355, 0.0404], ["Si", 0.6287, 0.3794, 0.0421], ["Si", 0.855, 0.1055, 0.0468], ["Si", 0.6311, 0.8851, 0.0435], ["Si", 0.8854, 0.6408, 0.0424], ["Si", 0.0652, 0.2638, 0.9836], ["Si", 0.2221, 0.0356, 0.0026], ["Si", 0.96, 0.7938, 0.9979], ["Si", 0.2592, 0.5188, 0.9982], ["Si", 0.5249, 0.2176, 0.0095], ["Si", 0.7425, 0.0079, 0.9963], ["Si", 0.542, 0.7369, 0.0006], ["Si", 0.6738, 0.4936, 0.9828], ["O", 0.3651, 0.9166, 0.7536], ["Ge", 0.5877, 0.9073, 0.8455], ["O", 0.195, 0.4167, 0.5634], ["Ge", 0.3498, 0.3245, 0.6452], ["O", 0.504, 0.3072, 0.6601], ["O", 0.3828, 0.381, 0.4216], ["O", 0.936, 0.0005, 0.8275], ["O", 0.4401, 0.7359, 0.7992], ["O", 0.4507, 0.1226, 0.5299], ["O", 0.3361, 0.224, 0.6031], ["O", 0.4878, 0.7818, 0.9579], ["Ge", 0.3049, 0.4974, 0.838], ["Ge", 0.1194, 0.9568, 0.5007], ["O", 0.1213, 0.7994, 0.5108], ["O", 0.3886, 0.379, 0.5291], ["O", 0.9208, 0.3809, 0.9047], ["O", 0.2012, 0.0685, 0.8099], ["O", 0.0282, 0.4095, 0.7412], ["O", 0.0549, 0.5995, 0.8898], ["O", 0.863, 0.8648, 0.4355], ["Ge", 0.7724, 0.8733, 0.7073], ["Ge", 0.8714, 0.0053, 0.7798], ["Ge", 0.9452, 0.7093, 0.6601], ["Ge", 0.014, 0.4574, 0.8697], ["O", 0.4721, 0.5471, 0.5944], ["O", 0.7971, 0.4673, 0.9566], ["O", 0.7492, 0.2259, 0.4624], ["O", 0.9773, 0.08, 0.7479], ["Ge", 0.2261, 0.9963, 0.7627], ["B", 0.4535, 0.3956, 0.9606], ["O", 0.7352, 0.0054, 0.9467], ["O", 0.9879, 0.248, 0.505], ["B", 0.2187, 0.8688, 0.8877], ["O", 0.2284, 0.6863, 0.4443], ["O", 0.0141, 0.5284, 0.4631], ["O", 0.3741, 0.8657, 0.4175], ["Ge", 0.4616, 0.7032, 0.9081], ["Ge", 0.0421, 0.5173, 0.7804], ["Ge", 0.5098, 0.9375, 0.6801], ["Ge", 0.1143, 0.6806, 0.9299], ["O", 0.4854, 0.8389, 0.8791], ["O", 0.6945, 0.9701, 0.8795], ["O", 0.8381, 0.8656, 0.7557], ["O", 0.5872, 0.236, 0.792], ["O", 0.922, 0.2948, 0.9716], ["O", 0.4083, 0.7547, 0.5014], ["O", 0.2356, 0.6879, 0.7342], ["Ge", 0.963, 0.4306, 0.6925], ["Ge", 0.8292, 0.2735, 0.5062], ["Ge", 0.3739, 0.0948, 0.4846], ["O", 0.2587, 0.2747, 0.6848], ["O", 0.471, 0.0942, 0.6757], ["Ge", 0.3779, 0.0571, 0.9166], ["O", 0.0682, 0.0303, 0.544], ["O", 0.1129, 0.8697, 0.866], ["O", 0.1467, 0.2993, 0.9446], ["O", 0.6588, 0.6394, 0.9932], ["B", 0.6524, 0.0097, 0.9161], ["O", 0.0375, 0.8156, 0.6884], ["O", 0.2087, 0.1028, 0.7235], ["B", 0.5367, 0.2002, 0.6797], ["Ge", 0.2524, 0.7174, 0.4955], ["O", 0.6029, 0.6025, 0.7806], ["O", 0.3608, 0.8688, 0.6762], ["O", 0.5182, 0.5677, 0.4452], ["O", 0.8552, 0.8954, 0.9973], ["O", 0.6307, 0.1198, 0.0007], ["O", 0.383, 0.2174, 0.7428], ["O", 0.766, 0.2629, 0.6272], ["O", 0.0793, 0.1234, 0.8834], ["O", 0.514, 0.4409, 0.7415], ["Ge", 0.4225, 0.0996, 0.582], ["O", 0.575, 0.1132, 0.5991], ["Ge", 0.3737, 0.7534, 0.7495], ["O", 0.8791, 0.2538, 0.7044], ["O", 0.9104, 0.6558, 0.5388], ["O", 0.6144, 0.8986, 0.7175], ["O", 0.0273, 0.239, 0.5921], ["O", 0.9331, 0.7187, 0.6072], ["Ge", 0.8896, 0.5629, 0.4963], ["O", 0.0288, 0.353, 0.651], ["O", 0.586, 0.5783, 0.5223], ["O", 0.2764, 0.9706, 0.4922], ["B", 0.1709, 0.5363, 0.5542], ["O", 0.9476, 0.47, 0.8224], ["O", 0.3113, 0.4796, 0.6379], ["O", 0.7775, 0.1806, 0.546], ["O", 0.5505, 0.8658, 0.6328], ["O", 0.227, 0.2293, 0.5319], ["O", 0.8144, 0.4317, 0.5138], ["O", 0.1848, 0.537, 0.8025], ["O", 0.7962, 0.7417, 0.6786], ["B", 0.6193, 0.1163, 0.7984], ["O", 0.7349, 0.0833, 0.787], ["O", 0.4622, 0.2728, 0.968], ["O", 0.0337, 0.1288, 0.6543], ["Ge", 0.6783, 0.2281, 0.5846], ["Ge", 0.7479, 0.3057, 0.678], ["B", 0.5318, 0.5633, 0.7484], ["Ge", 0.0897, 0.7563, 0.7353], ["O", 0.5572, 0.463, 0.953], ["O", 0.1118, 0.8836, 0.7672], ["O", 0.2986, 0.0156, 0.9611], ["O", 0.9902, 0.6587, 0.7617], ["O", 0.2959, 0.965, 0.8827], ["O", 0.8267, 0.0035, 0.6813], ["O", 0.2395, 0.5835, 0.5235], ["O", 0.2418, 0.7708, 0.914], ["Ge", 0.3915, 0.8339, 0.6238], ["Ge", 0.0869, 0.0155, 0.8432], ["O", 0.3432, 0.4534, 0.9631], ["O", 0.5344, 0.056, 0.9224], ["O", 0.6161, 0.3608, 0.5648], ["O", 0.9995, 0.7713, 0.9507], ["O", 0.7977, 0.457, 0.6856], ["Ge", 0.4647, 0.3206, 0.7734], ["Ge", 0.9417, 0.1061, 0.6969], ["O", 0.1534, 0.3707, 0.8655], ["O", 0.3351, 0.2031, 0.8983], ["O", 0.1567, 0.5961, 0.9726], ["O", 0.0391, 0.0094, 0.4583], ["O", 0.5384, 0.035, 0.8171], ["O", 0.372, 0.3676, 0.8125], ["B", 0.0299, 0.2398, 0.6337], ["B", 0.2856, 0.2005, 0.7173], ["Ge", 0.5383, 0.6761, 0.4833], ["O", 0.475, 0.6507, 0.724], ["O", 0.4946, 0.0475, 0.4524], ["B", 0.2741, 0.3429, 0.5417], ["O", 0.0965, 0.1209, 0.995], ["B", 0.8804, 0.381, 0.9438], ["O", 0.3484, 0.956, 0.5905], ["B", 0.3704, 0.5709, 0.6168], ["Ge", 0.5085, 0.4669, 0.5505], ["Ge", 0.074, 0.1908, 0.5456], ["O", 0.016, 0.5785, 0.679], ["B", 0.9781, 0.6563, 0.5743], ["O", 0.8804, 0.3759, 0.4218], ["B", 0.5648, 0.7077, 0.7995], ["O", 0.7938, 0.6396, 0.4625], ["O", 0.0873, 0.5959, 0.5771], ["O", 0.6422, 0.2074, 0.7016], ["Ge", 0.1798, 0.2408, 0.8963], ["O", 0.3238, 0.6899, 0.6172], ["O", 0.6308, 0.7901, 0.4609], ["O", 0.648, 0.7819, 0.8185], ["O", 0.2807, 0.1965, 0.4563]]}, "structure_after_r2scan": {"lattice_angstrom": [[10.88, 0.0, 0.0], [0.0, 10.88, 0.0], [0.0, 0.0, 32.991]], "sites_fractional": [["Si", 0.9568, 0.9674, 0.4165], ["Si", 0.2901, 0.2735, 0.4125], ["Si", 0.9741, 0.4878, 0.4144], ["Si", 0.2655, 0.7651, 0.4025], ["Si", 0.4669, 0.9774, 0.4101], ["Si", 0.7688, 0.2734, 0.4124], ["Si", 0.4719, 0.4976, 0.406], ["Si", 0.73, 0.7846, 0.4368], ["Si", 0.1258, 0.3744, 0.3767], ["Si", 0.3747, 0.126, 0.3677], ["Si", 0.108, 0.8758, 0.372], ["Si", 0.3683, 0.6253, 0.3623], ["Si", 0.6232, 0.3797, 0.3726], ["Si", 0.8694, 0.1208, 0.3741], ["Si", 0.6278, 0.8662, 0.3764], ["Si", 0.8746, 0.6256, 0.3698], ["Si", 0.0007, 0.2474, 0.3327], ["Si", 0.2417, 0.9993, 0.3302], ["Si", 0.9971, 0.7474, 0.329], ["Si", 0.2403, 0.4925, 0.3286], ["Si", 0.5039, 0.2518, 0.3294], ["Si", 0.7465, 0.9956, 0.3319], ["Si", 0.5056, 0.7524, 0.3292], ["Si", 0.7492, 0.5011, 0.3301], ["Si", 0.125, 0.125, 0.2886], ["Si", 0.375, 0.375, 0.2886], ["Si", 0.125, 0.625, 0.2886], ["Si", 0.375, 0.875, 0.2886], ["Si", 0.625, 0.125, 0.2886], ["Si", 0.875, 0.375, 0.2886], ["Si", 0.625, 0.625, 0.2886], ["Si", 0.875, 0.875, 0.2886], ["Si", 0.0, 0.0, 0.2473], ["Si", 0.25, 0.25, 0.2473], ["Si", 0.0, 0.5, 0.2473], ["Si", 0.25, 0.75, 0.2473], ["Si", 0.5, 0.0, 0.2473], ["Si", 0.75, 0.25, 0.2473], ["Si", 0.5, 0.5, 0.2473], ["Si", 0.75, 0.75, 0.2473], ["Si", 0.125, 0.375, 0.2061], ["Si", 0.375, 0.125, 0.2061], ["Si", 0.125, 0.875, 0.2061], ["Si", 0.375, 0.625, 0.2061], ["Si", 0.625, 0.375, 0.2061], ["Si", 0.875, 0.125, 0.2061], ["Si", 0.625, 0.875, 0.2061], ["Si", 0.875, 0.625, 0.2061], ["Si", 0.0, 0.25, 0.1649], ["Si", 0.25, 0.0, 0.1649], ["Si", 0.0, 0.75, 0.1649], ["Si", 0.25, 0.5, 0.1649], ["Si", 0.5, 0.25, 0.1649], ["Si", 0.75, 0.0, 0.1649], ["Si", 0.5, 0.75, 0.1649], ["Si", 0.75, 0.5, 0.1649], ["Si", 0.125, 0.125, 0.1237], ["Si", 0.375, 0.375, 0.1237], ["Si", 0.125, 0.625, 0.1237], ["Si", 0.375, 0.875, 0.1237], ["Si", 0.625, 0.125, 0.1237], ["Si", 0.875, 0.375, 0.1237], ["Si", 0.625, 0.625, 0.1237], ["Si", 0.875, 0.875, 0.1237], ["Si", 0.0018, 0.997, 0.0819], ["Si", 0.2478, 0.2554, 0.0832], ["Si", 0.0012, 0.5007, 0.0801], ["Si", 0.25, 0.752, 0.0806], ["Si", 0.4972, 0.9975, 0.0837], ["Si", 0.7516, 0.2536, 0.0822], ["Si", 0.4993, 0.5013, 0.0817], ["Si", 0.7525, 0.7477, 0.0826], ["Si", 0.1361, 0.3822, 0.0383], ["Si", 0.3674, 0.1223, 0.0457], ["Si", 0.1206, 0.8719, 0.038], ["Si", 0.3854, 0.6358, 0.0396], ["Si", 0.6271, 0.3772, 0.041], ["Si", 0.8539, 0.1045, 0.0449], ["Si", 0.6311, 0.8817, 0.0438], ["Si", 0.876, 0.6277, 0.0404], ["Si", 0.0657, 0.264, 0.9832], ["Si", 0.2193, 0.0337, 0.0031], ["Si", 0.9554, 0.7864, 0.9989], ["Si", 0.2604, 0.5149, 0.9979], ["Si", 0.5226, 0.2139, 0.0088], ["Si", 0.7397, 0.004, 0.9951], ["Si", 0.5387, 0.7372, 0.9993], ["Si", 0.6738, 0.4901, 0.9819], ["O", 0.3534, 0.9116, 0.7526], ["Ge", 0.5734, 0.8989, 0.8438], ["O", 0.1746, 0.4253, 0.5646], ["Ge", 0.3268, 0.3345, 0.6459], ["O", 0.4819, 0.3139, 0.6594], ["O", 0.3815, 0.3888, 0.4231], ["O", 0.9307, 0.9969, 0.8251], ["O", 0.4233, 0.7181, 0.7931], ["O", 0.4283, 0.1329, 0.5307], ["O", 0.3067, 0.233, 0.6042], ["O", 0.4851, 0.7879, 0.9565], ["Ge", 0.2951, 0.5179, 0.832], ["Ge", 0.1055, 0.9644, 0.4983], ["O", 0.1011, 0.806, 0.5067], ["O", 0.3691, 0.3845, 0.5311], ["O", 0.9184, 0.3764, 0.9034], ["O", 0.1925, 0.0633, 0.8077], ["O", 0.0047, 0.4099, 0.738], ["O", 0.0562, 0.5965, 0.8885], ["O", 0.8481, 0.8793, 0.4369], ["Ge", 0.753, 0.8769, 0.7054], ["Ge", 0.8608, 0.0037, 0.7784], ["Ge", 0.9198, 0.7116, 0.6569], ["Ge", 0.0131, 0.4538, 0.8694], ["O", 0.4277, 0.5853, 0.5873], ["O", 0.7975, 0.4671, 0.9551], ["O", 0.733, 0.2283, 0.4585], ["O", 0.9607, 0.0831, 0.7454], ["Ge", 0.2154, 0.9954, 0.76], ["B", 0.4544, 0.3892, 0.9597], ["O", 0.7272, 0.9906, 0.9456], ["O", 0.9622, 0.2595, 0.5048], ["B", 0.2128, 0.8646, 0.8873], ["O", 0.2167, 0.6852, 0.4413], ["O", 0.9955, 0.5391, 0.4613], ["O", 0.3673, 0.8661, 0.4182], ["Ge", 0.4541, 0.6964, 0.9099], ["Ge", 0.0392, 0.5128, 0.7771], ["Ge", 0.4861, 0.947, 0.6801], ["Ge", 0.1091, 0.6753, 0.9304], ["O", 0.4703, 0.8177, 0.8736], ["O", 0.6844, 0.9483, 0.8785], ["O", 0.825, 0.8663, 0.7527], ["O", 0.5726, 0.2293, 0.787], ["O", 0.9225, 0.2941, 0.9707], ["O", 0.382, 0.7499, 0.5033], ["O", 0.2192, 0.6892, 0.7274], ["Ge", 0.9431, 0.4328, 0.6895], ["Ge", 0.8037, 0.2844, 0.5026], ["Ge", 0.3616, 0.0995, 0.4841], ["O", 0.2418, 0.2907, 0.6877], ["O", 0.4441, 0.1034, 0.6776], ["Ge", 0.3714, 0.053, 0.9164], ["O", 0.0491, 0.0374, 0.541], ["O", 0.1084, 0.8656, 0.8644], ["O", 0.1466, 0.2976, 0.9434], ["O", 0.6488, 0.6367, 0.9887], ["B", 0.6447, 0.9944, 0.915], ["O", 0.0142, 0.8163, 0.6849], ["O", 0.2006, 0.105, 0.7215], ["B", 0.5146, 0.2067, 0.6785], ["Ge", 0.2275, 0.7154, 0.4927], ["O", 0.5982, 0.6093, 0.77], ["O", 0.336, 0.8807, 0.6769], ["O", 0.5107, 0.5912, 0.4419], ["O", 0.8508, 0.8893, 0.9971], ["O", 0.6273, 0.1163, 0.9977], ["O", 0.3483, 0.2353, 0.7499], ["O", 0.7486, 0.2601, 0.6249], ["O", 0.0745, 0.1219, 0.8814], ["O", 0.5025, 0.4398, 0.7366], ["Ge", 0.3955, 0.1109, 0.5824], ["O", 0.5474, 0.1281, 0.5997], ["Ge", 0.358, 0.7487, 0.7441], ["O", 0.8589, 0.2552, 0.7013], ["O", 0.8809, 0.6628, 0.535], ["O", 0.5953, 0.9044, 0.7156], ["O", 0.9994, 0.2394, 0.5904], ["O", 0.9027, 0.7221, 0.604], ["Ge", 0.8639, 0.5737, 0.4911], ["O", 0.0131, 0.3557, 0.6487], ["O", 0.5674, 0.5782, 0.5205], ["O", 0.2631, 0.9762, 0.4916], ["B", 0.1416, 0.5395, 0.5516], ["O", 0.9532, 0.4727, 0.8212], ["O", 0.2957, 0.4898, 0.6375], ["O", 0.7348, 0.2013, 0.5417], ["O", 0.5206, 0.8781, 0.6318], ["O", 0.2034, 0.2398, 0.5311], ["O", 0.7844, 0.4431, 0.5071], ["O", 0.1945, 0.5017, 0.7882], ["O", 0.7722, 0.7456, 0.6761], ["B", 0.6064, 0.1121, 0.7969], ["O", 0.7233, 0.0793, 0.7862], ["O", 0.4526, 0.2661, 0.9678], ["O", 0.0171, 0.1316, 0.6528], ["Ge", 0.6494, 0.2434, 0.5839], ["Ge", 0.7283, 0.3077, 0.675], ["B", 0.5202, 0.5637, 0.7406], ["Ge", 0.0736, 0.7571, 0.731], ["O", 0.5627, 0.4469, 0.9512], ["O", 0.0973, 0.8864, 0.7616], ["O", 0.2926, 0.0124, 0.9607], ["O", 0.9866, 0.6579, 0.7612], ["O", 0.2904, 0.9607, 0.8822], ["O", 0.8078, 0.0059, 0.6789], ["O", 0.2014, 0.5791, 0.518], ["O", 0.234, 0.7688, 0.9142], ["Ge", 0.3604, 0.8468, 0.6243], ["Ge", 0.081, 0.0116, 0.8424], ["O", 0.3487, 0.4558, 0.9628], ["O", 0.5284, 0.0463, 0.9193], ["O", 0.5862, 0.3885, 0.5771], ["O", 0.9927, 0.7625, 0.9512], ["O", 0.7786, 0.4588, 0.6817], ["Ge", 0.4565, 0.3307, 0.7736], ["Ge", 0.9228, 0.1081, 0.6948], ["O", 0.1509, 0.3664, 0.8635], ["O", 0.3311, 0.1972, 0.8961], ["O", 0.1551, 0.5875, 0.9718], ["O", 0.0298, 0.0226, 0.4559], ["O", 0.528, 0.0329, 0.8173], ["O", 0.4084, 0.4067, 0.8166], ["B", 0.0103, 0.2418, 0.6317], ["B", 0.2663, 0.2125, 0.7196], ["Ge", 0.5183, 0.6857, 0.4844], ["O", 0.4566, 0.6477, 0.7164], ["O", 0.4844, 0.049, 0.4536], ["B", 0.2526, 0.3509, 0.5427], ["O", 0.0953, 0.1202, 0.994], ["B", 0.8794, 0.3796, 0.943], ["O", 0.3186, 0.9691, 0.5911], ["B", 0.3386, 0.5886, 0.616], ["Ge", 0.4829, 0.4813, 0.5518], ["Ge", 0.0512, 0.1977, 0.5438], ["O", 0.9923, 0.5818, 0.6755], ["B", 0.9477, 0.6615, 0.5705], ["O", 0.8727, 0.3787, 0.4211], ["B", 0.5519, 0.7049, 0.7922], ["O", 0.7753, 0.651, 0.4549], ["O", 0.0566, 0.6012, 0.5734], ["O", 0.6229, 0.2102, 0.6987], ["Ge", 0.1766, 0.2384, 0.8951], ["O", 0.2864, 0.7045, 0.6214], ["O", 0.6164, 0.8074, 0.4706], ["O", 0.6296, 0.7837, 0.8113], ["O", 0.2731, 0.205, 0.4561]]}, "definitions": "The barrier for holes is the channel's valence edge less the insulator's, and that for electrons is the insulator's conduction edge less the channel's. By our own rule, the glass's valence edge passes over one filled level for every 20 anions, which in oxides usually puts it 0.2 to 0.7 eV under the highest, and with nitrogen can put it further. Its conduction edge passes over up to as many empty levels that are spread over fewer than ten atoms.", "notes_on_the_results": {"why_null": "Most of this design's stacks have no gap, so charge can cross their interfaces and pin the line-up. The mean barriers are left null, as are those of each stack with no gap."}, "run_times": ["r²SCAN and HSE06 on the channel's crystal in our DFT code (8 atoms): 26 s on 16 vCPUs (Intel Xeon).", "melt, quench and vibrations of the glass with PET-MAD, 6 runs (114 atoms): 2,451 to 2,650 s each on 4 vCPUs (AMD EPYC).", "r²SCAN relaxation of the glass in our DFT code, 6 runs (114 atoms): 265 to 439 s each on 16 vCPUs (AMD EPYC, Intel Xeon).", "levels of the glass in our DFT code, once with HSE06 and twice with dielectric-dependent PBE0, 6 runs (114 atoms): 340 to 924 s each on 16 vCPUs (AMD EPYC, Intel Xeon).", "melt and quench of the insulator on the channel with PET-MAD, 10 runs (235 atoms): 533 to 1,844 s each on 16 vCPUs (AMD EPYC, Intel Xeon).", "r²SCAN relaxation of the stack in our DFT code, 10 runs (235 atoms): 141 to 675 s each on 16 vCPUs (AMD EPYC, Intel Xeon)."]}